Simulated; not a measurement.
{"formula": "Cs2SiO2(OH)2", "space_group": "P-1", "property": "orbital make-up of the electronic states", "method": {"name": "r²SCAN, with Löwdin's projections of the states", "program": "our DFT code", "known_error": "In our tests on 61 crystals, our DFT code and VASP agreed within 0.05 eV on a centre and 1 point on a share nine times in ten, but another choice of orbitals often changes a share by 10 to 60% of itself, and typically moves a centre by 0.1 eV, or by 0.3 for an early metal's d and 0.7 for a metal's p."}, "notes": ["Our DFT code projects the states on free atoms' orbitals, made orthogonal by Löwdin's method, and our own script averages over energy, so counts and shares are approximate.", "A shell's centre is the mean energy of the middle 80% of its filled states, over all its element's atoms, and its marks are the means around their 10% and 90% points. Its count includes its share of the bonds, so a formally empty shell has one too.", "What a shell has below the lowest energy that is counted, as in the 2s bands of N, O and F, is left out, so its count can be short.", "Energies are from the valence-band top, and states are counted down to −12 eV, or −17 for Cs 5p. A shell may have gaps between its marks, so its centre is a mean and needn't be a level. Weight in a distant band can pull a mark far out, and the centre too.", "The shares of the highest filled and the lowest empty state are means over any states that are degenerate with them. Those within 0.3 eV can differ, since a flatter band nearby can outweigh that state.", "The empty d shell of Cs isn't projected on, so the other atoms' shares take in part of that weight.", "These states are calculated without spin–orbit coupling, which would split Cs 5p.", "The remaining notes are on the crystal's structure and ground state.", "The gap in r²SCAN is typically 20 to 30% too narrow, by our tests."], "caution": "Some of these results are doubtful; see the notes after them.", "values": {"filled_shells": {"Cs 5p": {"electrons_per_atom": 5.9, "centre_eV": -7.0, "lower_mark_eV": -7.7, "upper_mark_eV": -6.1}, "H 1s": {"electrons_per_atom": 0.3, "centre_eV": -6.32, "lower_mark_eV": -7.4, "upper_mark_eV": -3.7}, "Si 3p": {"electrons_per_atom": 1.0, "centre_eV": -3.69, "lower_mark_eV": -6.8, "upper_mark_eV": -1.0}, "O 2p": {"electrons_per_atom": 5.2, "centre_eV": -2.27, "lower_mark_eV": -6.2, "upper_mark_eV": -0.3}}, "shares_within_0.3_eV_of_the_valence_band_top_percent": {"O 2p": 96, "Si 3p": 1, "the rest": 3}, "shares_within_0.3_eV_of_the_conduction_band_bottom_percent": {"H 1s": 2, "O 2p": 2, "the rest": 96}, "shares_of_the_highest_filled_state_percent": {"O 2p": 97, "Si 3p": 1, "the rest": 3}, "shares_of_the_lowest_empty_state_percent": {"H 1s": 2, "the rest": 97}}, "structure": {"cell": {"a": 6.323, "b": 6.294, "c": 8.463, "alpha": 75.02, "beta": 70.38, "gamma": 80.32}, "sites": [["Cs", "2i", 0.173, 0.1957, 0.3177], ["Cs", "2i", 0.2178, 0.7738, 0.0388], ["H", "2i", 0.2362, 0.4787, 0.526], ["H", "2i", 0.3879, 0.7174, 0.5722], ["Si", "2i", 0.3805, 0.3845, 0.7334], ["O", "2i", 0.1954, 0.3636, 0.6337], ["O", "2i", 0.288, 0.288, 0.9348], ["O", "2i", 0.3694, 0.7083, 0.367], ["O", "2i", 0.3748, 0.6644, 0.6957]], "relaxed_in": "r²SCAN", "starting_structure": "a calculated one from the Materials Project"}, "ground_state": {"method": "r²SCAN", "program": "our DFT code", "energy_above_hull_meV_per_atom": 47, "magnetic_order": "none"}, "notes_on_the_results": {"notes": ["The highest energy at which Cs 5p holds most of the states is −6.20 eV, and the next band begins 0.05 eV above that.", "The rest of the states lies in shells that aren't named, such as most elements' outer s, or in no orbital, as between the atoms. At the conduction-band bottom it is so large that the named shells are a poor description. Most metals' empty p shells aren't projected on, so their neighbours' counts and shares take in part of that weight."]}, "run_times": {"this_property": ["Our DFT code, r²SCAN single point with density of states (18 atoms, 80 k-points, 630-point k-mesh for the density of states): 25 s on 16 vCPUs (AMD EPYC)."]}}